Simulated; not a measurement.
{"formula": "MnNiSi", "space_group": "P-62m", "property": "relaxed structure and formation energy", "method": {"name": "r²SCAN", "program": "dft", "known_error": "On magnetic metals in our tests, it missed measured formation enthalpies by 0.08 eV per atom and volumes by 2% on average. Its competing phases and elements may have used any of our builds. Put on one zero, their energies agreed within 0.13 meV per atom in nine of ten, but about one magnetic run in fifty ended in another state."}, "notes": ["A learned potential took the relaxation's first steps, and DFT finished it. No distortion of lower symmetry was looked for, except any that an order of spins or orbitals brings, so the crystal may be unstable against one.", "The hull is built from a list of measured and predicted phases of these elements, in the same method. Most of those were relaxed by a learned potential and then loosely by DFT, which in a few left the potential's cell as it was.", "In our tests the cohesive energies of 22 transition metals missed by 0.4 eV per atom on average, and a compound carries its elements' errors in proportion.", "The states at the Fermi level are averaged over about 0.1 eV.", "A label such as Si1 counts that element's sites, in the structure's order.", "The formation energy is relative to antiferromagnetic δ-Mn (lower in r²SCAN than its usual form), ferromagnetic fcc Ni and diamond Si.", "r²SCAN can give a metal moments that are too large, or that the real one lacks, and can choose the wrong order.", "r²SCAN's large moments on Mn made several metals' volumes over 5% too large in our tests."], "caution": "Some of these results are doubtful; see the notes after them.", "values": {"formation_energy_eV_per_atom": -0.523, "energy_above_hull_meV_per_atom": 6, "cohesive_energy_eV_per_atom": 4.71, "band_gap_eV": 0.0, "states_at_fermi_level_per_eV_per_atom": 0.24, "unenhanced_sommerfeld_coefficient_mJ_per_K2_per_mol_of_atoms": 0.56, "density_g_per_cm3": 6.5, "volume_Å3_per_atom": 12.06, "magnetic_order": "ferromagnetic", "kind_of_order_is_decided_in_this_method": false, "net_moment_μB_per_formula_unit": 3.27, "dimensions_of_bonding": 3, "is_polar": false, "nearest_neighbours_Å": {"Ni–Si": 2.27, "Mn–Si": 2.49}, "neighbours": {"Mn": "5 Si (1 at 2.49 and 4 at 2.51 Å), 6 Ni (2 at 2.65 and 4 at 2.80 Å) and 4 Mn at 3.09 Å", "Ni": "4 Si (2 at 2.27 and 2 at 2.31 Å), 2 Ni at 2.57 Å and 6 Mn (2 at 2.65 and 4 at 2.80 Å)", "Si1": "6 Ni at 2.31 Å and 3 Mn at 2.49 Å", "Si2": "3 Ni at 2.27 Å and 6 Mn at 2.51 Å"}, "shortest_distances_of_other_pairs_Å": {"Si–Si": 3.43}, "lowest_mixture_of_other_formulas": [{"formula": "Mn6Ni16Si7", "space_group": "Fm-3m", "share_of_atoms": 0.46, "formation_energy_eV_per_atom": -0.518, "structure_is_from": "the Materials Project"}, {"formula": "Mn5Si3", "space_group": "P6_3/mcm", "share_of_atoms": 0.381, "formation_energy_eV_per_atom": -0.378, "structure_is_from": "the Materials Project"}, {"formula": "NiSi", "space_group": "Pnma", "share_of_atoms": 0.159, "formation_energy_eV_per_atom": -0.475, "structure_is_from": "the Materials Project"}], "energy_above_that_mixture_meV_per_atom": -65}, "measured": ["Measured on MnNiSi (Pnma): net moment 0.873 μB/atom."], "structure": {"cell": {"a": 5.945, "c": 3.547}, "sites": [["Mn", "3f", 0.419, 0, 0], ["Ni", "3g", 0.7504, 0, 0.5], ["Si", "1a", 0, 0, 0], ["Si", "2d", "1/3", "2/3", 0.5]], "relaxed_in": "r²SCAN", "before_relaxation": {"source": "a calculated one from the Open Quantum Materials Database", "space_group": "P-62m", "cell": {"a": 5.958, "c": 3.496}, "sites": [["Mn", "3f", 0.4141, 0, 0], ["Ni", "3g", 0.7488, 0, 0.5], ["Si", "1a", 0, 0, 0], ["Si", "2d", "1/3", "2/3", 0.5]]}}, "notes_on_the_results": {"notes": ["The crystal lies 6 meV per atom above another structure of this formula, one from the Materials Project in space group Pnma. That structure has a formation energy of −0.529 eV per atom and 12.0 Å³ per atom, and is listed with 12 atoms in its primitive cell. On its own mesh of k-points, that structure's gap is zero in r²SCAN. The Materials Project or the COD lists a sample in that space group.", "The magnetic order is undecided, since the lowest states are too close to rank with confidence.", "Its electrons could fill whole bands, but these overlap the next by at least 1.45 eV."]}, "run_times": {"relaxation_and_ground_state": ["The learned potential PET-OMat, first guess at the structure, which DFT may not use (9 atoms): 7 s on 4 vCPUs (Intel Xeon).", "r²SCAN single point, 8 runs (9 atoms, spin-polarised): from 11 s (112 k-points) to 41 s (1,296 k-points) on 4 vCPUs (AMD EPYC), summing to 3.0 min.", "r²SCAN single point, 10 runs (spin-polarised): from 11 s (18 atoms, 294 k-points, light settings) to 55 s (36 atoms, 324 k-points) on 16 vCPUs (AMD EPYC), summing to 4.1 min.", "r²SCAN relaxation, 4 runs (spin-polarised): from 15 s (9 atoms, 539 k-points, 6 steps) to 59 s (36 atoms, 147 k-points, 5 steps) on 16 vCPUs (AMD EPYC), summing to 2.3 min.", "r²SCAN single point with band energies (9 atoms, 1,296 k-points, bands at 184 k-points, spin-polarised): 20 s on 16 vCPUs (AMD EPYC).", "Together these used 2.0 vCPU-hours."]}}